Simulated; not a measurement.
{"formula": "La2Hf2O7", "space_group": "Fd-3m", "property": "relaxed structure and ground state", "method": {"name": "vdW-DF2", "program": "VASP 6.6.1", "in_general": "The crystal is relaxed with density functional theory in VASP, a plane-wave PAW code, using vdW-DF2, a nonlocal van der Waals functional, with spin. DFT starts from a learned potential's guess (PET-MAD or PET-OMat) where that lies near the starting structure, and from the starting structure too where the guess goes far. A few collinear magnetic orders are tried wherever a moment survives, and the relaxation keeps the starting symmetry unless such an order lowers it. All this is at 0 K, for perfectly ordered crystals, without zero-point energy, spin–orbit coupling or a Hubbard U. VASP gives the energies, forces and stresses, and our own optimiser moves the atoms and the cell, with the stress corrected for the finite cutoff."}, "structure": {"origin_choice": 2, "cell": {"a": 11.006}, "sites": [["La", "16c", 0, 0, 0], ["Hf", "16d", 0.5, 0.5, 0.5], ["O", "8a", 0.125, 0.125, 0.125], ["O", "48f", 0.4207, 0.125, 0.125]], "relaxed_in": "vdW-DF2", "starting_structure": "a calculated one from the Materials Project", "before_relaxation": {"space_group": "Fd-3m", "origin_choice": 2, "cell": {"a": 10.739}, "sites": [["La", "16c", 0, 0, 0], ["Hf", "16d", 0.5, 0.5, 0.5], ["O", "8a", 0.125, 0.125, 0.125], ["O", "48f", 0.4205, 0.125, 0.125]]}}, "values": {"volume_Å3_per_atom": 15.15, "density_g_per_cm3": 7.44, "formation_energy_eV_per_atom": -3.928, "band_gap_eV": 4.05, "least_direct_gap_eV": 4.07, "magnetic_order": "none"}, "notes_on_the_results": {"notes": ["Relaxed La₂Hf₂O₇: space group Fd-3m, 22 atoms in the primitive cell, 15.15 Å³ per atom, 7.44 g/cm³", "Neighbours: La has 8 O (2 at 2.38 and 6 at 2.70 Å, the nearest two 180° apart). Hf has 6 O at 2.13 Å [HfO₆ octahedron, angles 84 to 96°]. O1 has 4 La at 2.38 Å. O2 has 2 Hf at 2.13 Å (132° apart) and 2 La at 2.70 Å. The shortest La–La distance is 3.89 Å, La–Hf 3.89 Å and Hf–Hf 3.89 Å.", "Formation energy: −3.928 eV per atom, from double hcp La (space group P6_3/mmc), hcp Hf (space group P6_3/mmc) and O₂ molecules.", "Magnetism: no moments survive from a start with parallel spins.", "Band gap (vdW-DF2): 4.05 eV, indirect, from Γ to a point near k = (0.89, 0, 0). The least direct gap is 4.07 eV, at X. Here k is in the reciprocal axes of the conventional cell."]}, "run_times": {"this_calculation": ["The learned potential PET-MAD, first guess at the structure, which DFT may not use (22 atoms): 8 s on 4 vCPUs (AMD EPYC).", "VASP, vdW-DF2 single point, 2 runs (22 atoms): 63 s (16 k-points, spin-polarised, light settings) and 2.6 min (4×4×4 k-mesh) on 32 vCPUs.", "The learned potential PET-OMat, finite-difference Hessian to precondition DFT's relaxation (22 atoms): 9 s on 4 vCPUs (AMD EPYC).", "VASP, vdW-DF2 relaxation (22 atoms, 16 k-points, 4 steps): 5.3 min on 32 vCPUs (Intel Xeon).", "VASP, vdW-DF2 single point with band energies (22 atoms, 3×3×3 k-mesh, bands at 31 k-points): 8.7 min on 32 vCPUs (AMD EPYC).", "Together these used 9.4 vCPU-hours."]}}